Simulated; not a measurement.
{"formula": "MgBeSn2As4", "space_group": "I-4", "property": "point defect", "of": {"defect": "Mg vacancy"}, "method": {"name": "HSE06 supercell at one k-point, with the atoms held where r²SCAN+rVV10 left them after a search in PBEsol, and corrected for its size", "program": "VASP 6.6.1, with our DFT code for the band gap and the permittivities, our DFT code for the step to the valence-band top, and pydefect 0.10.1 for the correction", "known_error": "This sort of defect wasn't checked systematically, but donors' levels deeper than 0.1 eV were 0.3 eV from measured ones on average, and anion vacancies' 0.5 eV. Any check of this hybrid's levels against measurement, here or in the notes, used r²SCAN's step from the supercell's highest filled level to the valence-band top. None was repeated with the hybrid's own step, which is used here. That step is calculated in our DFT code, and is taken to be the same in VASP."}, "notes": ["Charges from +4 to −2 were calculated, in a supercell of 48 atoms whose images lie 10.9 Å apart. There, at one mean-value k-point, away from Γ, VASP relaxed 32 defect structures with PBEsol, and then, with r²SCAN+rVV10, the best at each charge that the defect held. A relaxation stops, often at its first step in the second functional, once it is predicted to gain under 4 meV more in the first or 8 meV in the second, and that gain is counted. One that runs out of steps may have up to 50 meV left. The size correction (after Kumagai and Oba) uses a static permittivity of 13.0 to 13.3 by axis.", "At a charge of 0 or above, the vacancy's holes can bond the anions around it in many ways. So further starting structures brought those anions together, or moved one towards the empty site. The most promising new structures, if any, were also relaxed in r²SCAN+rVV10, and count where it finds them clearly lower. A still lower one isn't ruled out.", "The remaining notes are on the crystal's structure and ground state.", "With spin–orbit coupling a gap in r²SCAN+rVV10 is usually too narrow, so it needn't be nearer the real one than the gap without."], "caution": "Some of these results are doubtful; see the notes after them.", "values": {"host_band_gap_eV": 1.27, "stable_charges": null, "transition_levels": [{"charges": "+2/+1", "above_valence_band_eV": null, "below_conduction_band_eV": null}, {"charges": "+1/0", "above_valence_band_eV": null, "below_conduction_band_eV": null}, {"charges": "0/-2", "above_valence_band_eV": 0.67, "below_conduction_band_eV": 0.6}]}, "structure": {"cell": {"a": 5.787, "c": 11.729}, "sites": [["Mg", "2a", 0, 0, 0], ["Be", "2c", 0, 0.5, 0.25], ["Sn", "2b", 0, 0, 0.5], ["Sn", "2d", 0, 0.5, 0.75], ["As", "8g", 0.2217, 0.273, 0.1341]], "relaxed_in": "r²SCAN+rVV10", "starting_structure": "a calculated one from the Open Quantum Materials Database"}, "ground_state": {"method": "r²SCAN+rVV10", "program": "our DFT code", "energy_above_hull_meV_per_atom": 23, "magnetic_order": "none"}, "notes_on_the_results": {"notes": ["VASP then ran HSE06 on six of the defect's structures and on the perfect cell, with the atoms held. Those are the states that were stable in r²SCAN or might become so, and the hybrid hasn't tested any other charge. The valence-band top is the perfect cell's highest level, moved by HSE06's own step from its k-point to the true top, and the gap of 1.3 eV is HSE06's by our DFT code. These values leave out spin–orbit coupling, which narrows the ground state's gap by 0.10 eV. The step from the perfect cell's highest filled level to the valence-band top is 0.43 eV, by two HSE06 runs in our DFT code on r²SCAN+rVV10's structures: the perfect supercell at its one k-point, and the crystal's own cell on a k-mesh. Having only one k-point shifts that level, usually downwards through the exact exchange, and counting the step from it cancels that error.", "A hybrid can put a charge's structures and spins in another order than r²SCAN+rVV10 does, and tends to favour bonds between anions. So any other one that r²SCAN+rVV10 had relaxed was to be repeated too, if by r²SCAN+rVV10's differences of energy it would come within 0.2 eV of being stable in HSE06, within 0.5 eV at a charge that HSE06 hadn't yet run, or within 0.8 eV where it has more such bonds than r²SCAN+rVV10's choice. None came so near.", "The level (0/−2) lies 0.67 eV above the valence-band top and 0.60 eV below the conduction-band bottom. It takes more than one electron at once, but there the charge −1 lies 0.09 eV higher, so near that a negative U isn't shown.", "At a charge of −2, its 4 nearest As (at first 2.57 Å away) move about 0.3 Å inwards. At a charge of 0, one As atom nearby moves 2.0 Å, into the empty site, and then has 3 As at 2.54 to 2.81 Å and 1 Sn at 3.07 Å. At a charge of +1, with one unpaired electron and 44% of the atoms' spin on two Sn, one As atom nearby moves 2.3 Å, into the empty site, and then has 3 As at 2.52 to 2.59 Å. At a charge of +2, one As atom nearby moves 2.5 Å, into the empty site, and then has 3 As at 2.50 to 2.53 Å.", "At a charge of 0, +1 and +2 it has in effect become As on Mg's site beside a vacancy of As. No barrier to that change was calculated, so a plain vacancy may persist, with other levels. Only the nearest neighbours are listed, so longer bonds may be left out.", "The charge +1 is stable by only 0.08 eV, which is within this method's error, so it may not be stable at all.", "Separate calculations, on this crystal or similar ones, suggest that, at a charge of +2, the vacancy may have a lower structure than this search found. So the values that this is estimated to change most aren't given, and others may be off by some tenths of an eV. The other values and notes are for the structures that were found, which may persist behind a barrier that wasn't calculated.", "The remaining notes are on the crystal's structure and ground state.", "At its size, the gap in r²SCAN+rVV10 is typically 20 to 40% too narrow, by our tests, and can be under half the real one."]}, "run_times": {"this_property": ["Our DFT code, r²SCAN single point, 2 runs (8 atoms): 7 s (200 k-points) and 8 s (4×4×4 k-mesh) on 4 vCPUs.", "Our DFT code, r²SCAN single point with band energies, 2 runs (8 atoms, 128 k-points): 10 s (bands at 8 k-points) and 16 s (bands at 97 k-points) on 4 vCPUs.", "Our DFT code, HSE06 single point with band energies (8 atoms, 75 k-points, bands at 2 k-points): 49 s on 16 vCPUs (AMD EPYC).", "Our DFT code, r²SCAN single point with band energies (8 atoms, 5×5×5 k-mesh, bands at 4 k-points): 8 s on 4 vCPUs (Intel Xeon 6975P-C).", "Our DFT code, r²SCAN DFPT Γ-point phonons, permittivity and Born charges with their ground state (8 atoms, 128 k-points, 9×9×9 k-mesh for the density and further k-points of its own for the field's response): 9.2 min on 4 vCPUs (Intel Xeon Platinum 8259CL).", "pydefect, finite-size charge corrections, 37 runs: 2 to 3 s each on 4 vCPUs (AMD EPYC), summing to 88 s.", "Our DFT code, HSE06 single point of the perfect supercell for the step to the valence-band top (48 atoms, 1 k-point): 26 s on 16 vCPUs (Intel Xeon).", "Our DFT code, HSE06 single point with band edges for the step to the valence-band top (8 atoms, 125 k-points): 23 s on 16 vCPUs (Intel Xeon).", "Its runs, timed or not, include those on the perfect crystal, and the semilocal search for the defect's structures."]}}